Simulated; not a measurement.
{"formula": "CoU2O6", "space_group": "P321", "property": "band gap", "method": {"name": "HSE06, without phonons or spin–orbit coupling", "program": "dft", "known_error": "We have no test on such magnets, and in our tests on four magnetic dioxides of actinides HSE06 missed the measured gap by 0.3 eV on average."}, "notes": ["The least direct gap is taken within one spin.", "HSE06's band edges were sought on its k-mesh, at points where the ground state's bands lie at or near their edges, and where its own levels pointed to a narrower gap. So a place that symmetry doesn't fix is usually taken from those bands, and is only rough.", "Excitations within a partly filled d shell can absorb light far below this gap.", "Spin–orbit coupling, which is left out, splits a partly filled f shell, and may change this gap markedly.", "Coordinates of k are in the reciprocal axes of the conventional cell.", "The remaining notes are on the crystal's structure and ground state.", "The ground state's moments on uranium are the spins alone, without the orbital moments that spin–orbit coupling brings. The real moments on uranium, and their order, may be quite different, or they may vanish.", "r²SCAN+U can choose the wrong magnetic order, or give one to a crystal that really has none."], "caution": "Some of these results are doubtful; see the notes after them.", "structure": {"cell": {"a": 9.172, "c": 4.988}, "sites": [["Co", "1a", 0, 0, 0], ["Co", "2d", "1/3", "2/3", 0.4946], ["U", "3e", 0.354, 0, 0], ["U", "3f", 0.6882, 0, 0.5], ["O", "6g", 0.1109, 0.5673, 0.2643], ["O", "6g", 0.1007, 0.2236, 0.2238], ["O", "6g", 0.2181, 0.4441, 0.7257]], "relaxed_in": "r²SCAN+U (U = 2.3 eV on Co and 1 eV on uranium)", "starting_structure": "a calculated one from the Materials Project"}, "values": {"band_gap_eV": 3.59, "gap_type": "between opposite spins", "valence_top_at": "near k = (0, 0.15, 0.07)", "conduction_bottom_at": "near k = (0.25, 0.25, 0)", "least_direct_gap_eV": 3.62, "least_direct_gap_at": "near k = (0.25, 0.25, 0)", "band_gap_with_spin_orbit_eV": null, "sizes_of_the_largest_moments_within_atomic_spheres_μB": {"Co": 2.63, "U": 0.92}}, "ground_state": {"method": "r²SCAN+U", "program": "dft", "energy_above_hull_meV_per_atom": 0, "band_gap_eV": 2.32, "band_gap_with_spin_orbit_eV": 1.96, "magnetic_order": "ferrimagnetic"}, "notes_on_the_results": {"notes": ["The valence top is in the minority spin, and the conduction bottom in the other.", "At their nearest, the two edges' k-points lie 0.26 Å⁻¹ apart.", "HSE06's state is the lower of two that were found with the d or f orbitals filled differently, by 132 meV per atom.", "HSE06 with spin–orbit coupling isn't set up here for magnets. The change that the coupling makes in r²SCAN+U would leave a gap of 3.23 eV, but what it does to this partly filled shell there needn't hold in HSE06."]}, "run_times": {"this_property": ["HSE06 single point with band energies (27 atoms, 36 k-points, bands at 9 k-points, spin-polarised): 64 min on 16 vCPUs (AMD EPYC).", "HSE06 single point with band energies (27 atoms, 36 k-points, bands at 9 k-points, spin-polarised): 7.6 min on 32 vCPUs (AMD EPYC).", "PBEsol+U single point, 2 runs (27 atoms, 9 k-points, spin-polarised): 33 to 44 s each on 4 vCPUs (AMD EPYC).", "PBEsol+U search for the lowest filling of the orbitals (27 atoms, 9 k-points, spin-polarised, light settings): 2.9 min on 4 vCPUs (AMD EPYC).", "Together these used 22 vCPU-hours."]}}